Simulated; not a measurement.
{"material": "amorphous SiO₂/largely crystalline HfO₂ with an oxide layer of 75% Mo and 25% Dy", "family": "dipole layers between amorphous silica and largely crystalline hafnia", "design": {"dopant": "Mo", "codopant": "Dy", "share": 25}, "added_cations_1e14_per_cm2": {"Dy": 1.81, "Mo": 5.44}, "method": "Learned potentials made this structure. NEP89 quenched the two films, and PET-MAD relaxed them, and then, with every mass set to 25 u, melted the middle of the stack at 5000 K, held it at 3200 K for 4.5 ps, cooled it to 1400 K in 9 ps and then to 100 K, and relaxed it. r²SCAN in our DFT code at 500 eV (PAW, Γ point, dipole correction) then relaxed it for up to 12 steps, towards 0.12 eV/Å. Atoms tagged 0 stayed where the potentials put them, and those tagged 2 moved as one body. The undoped stacks' and crystalline oxides' values were calculated beforehand in our DFT code, with the same PAW files. A threshold shift is the vacuum step of a blank, which is the same stack with a layer of HfO₂, less this stack's. The learned potential is poor for open 4f shells, so it melted Y in place of Dy, and only the DFT relaxation tells the two apart. There Dy is trivalent, with its 4f electrons held in the core, so their levels are left out of the gap.", "check_against_measurements": "This method missed its check: for six elements, differences between mean shifts were 0.32 V off, where 0.25 was allowed and predicting no change gives 0.44. That supports a large change's direction, and not its size. The other quantities are unchecked. Measured with Dy alone, in other stacks: about −0.25 V from a 1 nm cap, of which an unknown share reached the interface (Van Elshocht et al., Journal of Vacuum Science and Technology B 27, 209, 2009). No measured shift was compared for Mo.", "limits": "There is no silicon channel, gate metal or fixed charge, and the layer was put at the interface by hand. The potentials have no explicit long-range electrostatics. PET-MAD's energies favour large dipoles more than r²SCAN's do, so it probably exaggerates differences between layers. The slab's free faces can set its gap. The melt's height is fixed by an assumed volume for each oxide, which the added thickness mostly repeats.", "note": "This is one small glass. Its step scatters from glass to glass by 0.6 to 1.2 V, depending on the layer, so only the mean of many is a prediction. A state's shares are as our DFT code divides it among the atoms, and another division would give other shares.", "caution": "Some of these results are doubtful; see the notes after them.", "zero_of_the_shifts": "The blank only adds HfO₂ to HfO₂, which should shift nothing, yet its vacuum step lies 0.26 ± 0.05 V from that of the stack with no layer, for an unknown cause. So the zero of these shifts is unsure by about that much, and those from the blank were mostly more negative than the measured ones. This layer's mean shift is negative from the blank and positive from the stack with no layer, so the calculation doesn't show which way it moves a threshold.", "threshold_shift_of_all_cells_V": {"mean": -0.153, "standard_error": 0.077, "cells": 123, "mean_from_the_stack_with_no_layer": 0.105}, "r2SCAN": {"vacuum_step_hafnia_less_silica_eV": -0.479, "slab_gap_eV": 1.921, "highest_filled_state_shares": {"O": 0.95, "Si": 0.0, "Hf": 0.05, "Mo": 0.0, "Dy": 0.0}, "lowest_empty_state_shares": {"O": 0.39, "Si": 0.01, "Hf": 0.0, "Mo": 0.59, "Dy": 0.01}, "threshold_shift_V": -1.041, "largest_force_left_eV_per_angstrom": 0.048, "dopants": {"Dy": {"effective_coordination_number": 5.75, "oxygen_bond_angstrom": 2.281, "share_of_its_oxygens_on_Si": 0.31, "share_of_its_oxygens_on_Hf": 0.15}, "Mo": {"effective_coordination_number": 3.73, "oxygen_bond_angstrom": 1.768, "share_of_its_oxygens_on_Si": 0.17, "share_of_its_oxygens_on_Hf": 0.33}}, "Si_O_Si_bridges": 45, "oxygens_on_one_Si": 6, "O_O_bonds": 0}, "structure_from_the_learned_potentials": {"cell_angstrom": [10.5, 10.5, 31.0], "elements": "O Si O Si O O O Si O O Si Si O O Si Si O Si O Si O O O O O O Si O O Si Si O Si O O O O O O O O O Si O Si Si Si Si O O O O O O O O Si Si O O O O Si Si O O Si O O O O Si O O Hf O Hf O O O O O O O Hf Hf O Hf O O O O O O O O O O O Hf O Hf O O O Hf Hf O Hf O Hf O O O O Hf O O O O O Hf Hf Hf O Hf O Hf O O O O O Hf Hf O Hf Hf Hf O Hf O Hf O O O O O O Mo Dy O O O O O O Mo O O Mo O O Mo O O Mo O O Dy Mo O O", "tags": "10011010111001110001011000111001110010000001100101111000100010110011111012112111111111122212211122222221211122212221212122211111222121122221112211111111111111111111111111111", "positions_angstrom": [[6.173, 1.509, 12.418], [8.084, 5.656, 6.87], [2.458, 1.23, 8.066], [0.001, 9.233, 12.747], [4.058, 6.098, 10.206], [4.621, 7.228, 5.775], [2.436, 3.231, 10.078], [8.967, 0.831, 7.454], [1.333, 3.879, 18.059], [3.937, 7.438, 12.393], [2.716, 3.491, 11.631], [7.81, 8.662, 7.072], [7.625, 8.585, 8.705], [5.837, 8.037, 10.589], [3.058, 6.405, 11.452], [6.634, 9.213, 9.821], [8.011, 5.58, 8.498], [2.859, 3.557, 6.037], [8.404, 7.239, 6.543], [7.332, 5.488, 12.047], [5.014, 1.647, 7.513], [8.083, 6.31, 10.869], [2.902, 0.512, 12.62], [6.356, 9.006, 6.44], [0.539, 3.223, 8.235], [4.599, 8.04, 8.238], [5.723, 2.734, 11.456], [9.762, 4.471, 10.749], [6.374, 6.593, 12.756], [5.016, 5.669, 6.189], [3.93, 6.607, 8.665], [7.313, 10.078, 11.047], [1.216, 7.402, 9.442], [2.607, 5.023, 12.144], [9.648, 1.973, 6.506], [4.716, 5.544, 7.767], [1.076, 0.811, 10.654], [10.43, 6.488, 9.222], [6.643, 5.344, 6.105], [5.637, 10.237, 9.028], [2.336, 6.854, 8.422], [2.965, 3.714, 7.649], [6.07, 1.26, 8.66], [0.269, 0.347, 13.131], [5.525, 7.81, 12.143], [10.417, 3.417, 6.716], [4.815, 8.59, 6.709], [8.454, 9.384, 14.704], [9.85, 0.458, 8.749], [9.941, 9.371, 11.195], [7.764, 0.052, 13.791], [1.371, 8.513, 13.1], [1.742, 7.127, 10.94], [3.967, 4.629, 5.442], [7.546, 1.38, 8.013], [0.984, 8.976, 9.314], [6.766, 0.023, 12.528], [3.644, 0.997, 6.924], [3.87, 9.921, 6.494], [9.304, 4.615, 6.485], [4.204, 3.008, 11.919], [1.226, 3.705, 5.734], [9.115, 5.671, 9.769], [1.456, 1.02, 12.24], [8.76, 9.914, 6.667], [3.258, 1.998, 5.677], [0.139, 10.186, 9.95], [5.645, 9.289, 12.861], [5.902, 2.259, 9.922], [6.524, 4.144, 11.625], [9.28, 8.543, 13.593], [2.073, 2.758, 8.601], [4.91, 2.476, 21.872], [3.203, 9.132, 23.736], [8.556, 3.803, 20.241], [8.436, 2.526, 21.898], [1.451, 8.018, 24.022], [10.185, 2.48, 20.028], [1.448, 10.445, 21.706], [4.606, 4.058, 17.991], [9.586, 9.735, 15.84], [5.906, 1.764, 17.288], [6.397, 6.603, 16.874], [7.392, 5.541, 19.377], [1.376, 3.767, 20.243], [4.736, 3.671, 19.969], [8.301, 0.003, 21.471], [10.202, 0.105, 25.124], [8.45, 4.203, 25.55], [4.949, 4.202, 25.558], [3.108, 10.177, 19.846], [8.453, 1.397, 25.499], [1.454, 9.457, 25.548], [4.879, 7.731, 21.845], [2.817, 6.28, 17.219], [1.431, 5.208, 21.734], [10.201, 9.132, 23.735], [8.45, 9.454, 25.55], [4.951, 6.645, 25.501], [3.203, 5.352, 25.126], [10.198, 1.355, 23.54], [3.203, 0.102, 25.127], [1.448, 6.646, 25.493], [8.483, 7.809, 21.848], [1.447, 1.398, 25.497], [1.421, 9.012, 20.206], [10.194, 6.359, 21.454], [8.354, 5.263, 21.693], [6.702, 0.103, 25.127], [3.204, 3.883, 23.736], [8.45, 2.767, 24.024], [6.662, 8.112, 20.033], [6.697, 3.884, 23.737], [3.203, 1.356, 23.544], [4.952, 9.453, 25.554], [4.723, 8.881, 19.961], [6.696, 6.606, 23.545], [10.253, 10.232, 19.88], [6.699, 9.134, 23.734], [1.467, 2.459, 21.889], [10.201, 6.605, 23.54], [8.45, 8.018, 24.024], [6.7, 5.352, 25.128], [3.198, 1.063, 21.386], [5.173, 10.492, 21.173], [8.592, 9.012, 20.029], [3.054, 4.94, 19.875], [3.188, 6.324, 21.401], [1.454, 4.204, 25.55], [3.203, 6.606, 23.543], [4.955, 1.396, 25.503], [6.657, 2.654, 19.911], [8.453, 6.644, 25.494], [10.194, 1.064, 21.428], [6.744, 6.56, 21.388], [10.202, 3.881, 23.735], [4.951, 8.015, 24.025], [1.453, 2.767, 24.023], [10.202, 5.352, 25.123], [10.239, 7.73, 20.002], [6.698, 1.269, 21.459], [8.984, 2.319, 12.347], [4.95, 2.765, 24.027], [6.7, 1.358, 23.543], [7.648, 0.167, 18.858], [1.489, 7.734, 21.887], [7.259, 8.628, 15.479], [4.943, 10.143, 15.453], [9.027, 5.45, 16.804], [7.856, 6.359, 17.772], [3.235, 9.279, 13.839], [8.501, 7.965, 18.088], [8.494, 1.59, 16.38], [8.448, 3.29, 18.205], [8.482, 4.976, 13.08], [3.124, 2.429, 19.931], [10.19, 4.98, 19.926], [2.948, 4.596, 17.317], [1.436, 2.716, 12.371], [0.646, 1.323, 17.102], [9.815, 3.735, 12.629], [5.162, 5.251, 21.196], [10.329, 3.658, 14.317], [0.708, 10.145, 16.654], [2.74, 4.002, 15.728], [4.38, 7.656, 15.244], [5.469, 8.657, 16.149], [5.064, 8.856, 17.892], [2.021, 9.983, 15.538], [10.102, 3.371, 16.696], [7.497, 1.666, 17.83], [1.147, 9.114, 17.986], [3.112, 7.654, 19.9]]}, "structure_after_r2SCAN": {"cell_angstrom": [10.5, 10.5, 31.0], "elements": "O Si O Si O O O Si O O Si Si O O Si Si O Si O Si O O O O O O Si O O Si Si O Si O O O O O O O O O Si O Si Si Si Si O O O O O O O O Si Si O O O O Si Si O O Si O O O O Si O O Hf O Hf O O O O O O O Hf Hf O Hf O O O O O O O O O O O Hf O Hf O O O Hf Hf O Hf O Hf O O O O Hf O O O O O Hf Hf Hf O Hf O Hf O O O O O Hf Hf O Hf Hf Hf O Hf O Hf O O O O O O Mo Dy O O O O O O Mo O O Mo O O Mo O O Mo O O Dy Mo O O", "tags": "10011010111001110001011000111001110010000001100101111000100010110011111012112111111111122212211122222221211122212221212122211111222121122221112211111111111111111111111111111", "positions_angstrom": [[6.14, 1.57, 12.361], [8.084, 5.656, 6.87], [2.458, 1.23, 8.066], [-0.014, 9.3, 12.75], [4.053, 6.118, 10.21], [4.621, 7.228, 5.775], [2.426, 3.263, 10.068], [8.967, 0.831, 7.454], [1.188, 4.262, 17.913], [3.922, 7.5, 12.384], [2.702, 3.545, 11.62], [7.81, 8.662, 7.072], [7.625, 8.585, 8.705], [5.837, 8.06, 10.591], [3.057, 6.45, 11.458], [6.639, 9.224, 9.822], [8.011, 5.58, 8.498], [2.859, 3.557, 6.037], [8.404, 7.239, 6.543], [7.309, 5.54, 12.03], [5.014, 1.647, 7.513], [8.076, 6.36, 10.855], [2.914, 0.564, 12.524], [6.356, 9.006, 6.44], [0.539, 3.223, 8.235], [4.599, 8.04, 8.238], [5.706, 2.799, 11.412], [9.75, 4.506, 10.75], [6.36, 6.644, 12.751], [5.016, 5.669, 6.189], [3.93, 6.607, 8.665], [7.318, 10.126, 11.014], [1.215, 7.405, 9.441], [2.58, 5.071, 12.14], [9.648, 1.973, 6.506], [4.716, 5.544, 7.767], [1.068, 0.847, 10.608], [10.43, 6.488, 9.222], [6.643, 5.344, 6.105], [5.637, 10.237, 9.028], [2.336, 6.854, 8.422], [2.965, 3.714, 7.649], [6.07, 1.26, 8.66], [0.273, 0.418, 13.083], [5.509, 7.867, 12.148], [10.417, 3.417, 6.716], [4.815, 8.59, 6.709], [8.424, 9.559, 14.675], [9.85, 0.458, 8.749], [9.936, 9.403, 11.192], [7.762, 0.192, 13.712], [1.344, 8.567, 13.105], [1.74, 7.161, 10.939], [3.967, 4.629, 5.442], [7.546, 1.38, 8.013], [0.984, 8.976, 9.314], [6.745, 0.095, 12.48], [3.644, 0.997, 6.924], [3.87, 9.921, 6.494], [9.304, 4.615, 6.485], [4.197, 3.087, 11.887], [1.226, 3.705, 5.734], [9.105, 5.696, 9.772], [1.461, 1.074, 12.186], [8.76, 9.914, 6.667], [3.258, 1.998, 5.677], [0.143, 10.194, 9.943], [5.643, 9.356, 12.828], [5.89, 2.301, 9.883], [6.511, 4.206, 11.566], [9.257, 8.657, 13.615], [2.073, 2.758, 8.601], [4.722, 2.864, 21.736], [3.006, 9.512, 23.605], [8.368, 4.175, 20.111], [8.244, 2.905, 21.76], [1.254, 8.398, 23.89], [9.996, 2.849, 19.863], [1.258, 10.833, 21.581], [4.481, 4.448, 17.892], [9.54, 10.047, 15.76], [5.718, 2.086, 17.113], [6.252, 6.871, 16.76], [7.211, 5.899, 19.259], [1.19, 4.148, 20.1], [4.558, 4.049, 19.863], [8.11, 0.381, 21.338], [10.004, 0.485, 24.993], [8.253, 4.583, 25.419], [4.752, 4.582, 25.427], [2.935, 10.549, 19.737], [8.256, 1.777, 25.368], [1.256, 9.837, 25.417], [4.681, 8.115, 21.719], [2.699, 6.657, 17.107], [1.239, 5.584, 21.591], [10.003, 9.512, 23.604], [8.252, 9.834, 25.419], [4.753, 7.025, 25.37], [3.005, 5.732, 24.995], [10.001, 1.735, 23.409], [3.006, 0.482, 24.996], [1.251, 7.026, 25.362], [8.302, 8.184, 21.72], [1.25, 1.778, 25.366], [1.239, 9.393, 20.099], [10.007, 6.733, 21.326], [8.163, 5.636, 21.564], [6.504, 0.483, 24.996], [3.006, 4.263, 23.604], [8.252, 3.147, 23.893], [6.482, 8.483, 19.934], [6.5, 4.264, 23.606], [3.006, 1.736, 23.413], [4.754, 9.833, 25.423], [4.544, 9.248, 19.869], [6.498, 6.986, 23.414], [10.064, 10.606, 19.753], [6.501, 9.514, 23.603], [1.269, 2.843, 21.744], [10.003, 6.985, 23.409], [8.252, 8.398, 23.893], [6.502, 5.732, 24.997], [3.011, 1.448, 21.256], [4.988, 10.871, 21.064], [8.407, 9.38, 19.911], [2.879, 5.307, 19.75], [2.998, 6.7, 21.277], [1.256, 4.584, 25.419], [3.005, 6.986, 23.412], [4.757, 1.776, 25.372], [6.469, 2.985, 19.752], [8.255, 7.024, 25.363], [10.007, 1.448, 21.292], [6.561, 6.934, 21.278], [10.005, 4.261, 23.604], [4.754, 8.396, 23.894], [1.255, 3.147, 23.892], [10.005, 5.732, 24.992], [10.06, 8.107, 19.876], [6.513, 1.636, 21.342], [8.975, 2.369, 12.357], [4.753, 3.145, 23.896], [6.502, 1.738, 23.412], [7.432, 0.514, 18.733], [1.296, 8.108, 21.762], [7.219, 8.841, 15.449], [4.922, 10.344, 15.333], [8.915, 5.787, 16.688], [7.724, 6.668, 17.656], [3.186, 9.388, 13.844], [8.316, 8.288, 17.984], [8.355, 1.926, 16.324], [8.219, 3.675, 18.076], [8.454, 5.021, 13.058], [2.948, 2.8, 19.79], [9.995, 5.355, 19.788], [2.829, 4.972, 17.207], [1.423, 2.762, 12.346], [0.566, 1.682, 16.981], [9.798, 3.792, 12.619], [4.978, 5.639, 21.076], [10.308, 3.772, 14.302], [0.655, 10.505, 16.547], [2.708, 4.402, 15.603], [4.321, 7.862, 15.18], [5.406, 8.872, 16.093], [4.925, 9.14, 17.796], [1.973, 10.316, 15.429], [9.93, 3.687, 16.652], [7.284, 2.024, 17.728], [1.051, 9.486, 17.892], [2.931, 8.026, 19.782]]}, "notes_on_the_results": {"known_limit": "Where our DFT code holds a lanthanide's 4f shell in the core, it uses pslibrary's PAW files with an added f projector. That projector was set by agreement with VASP, so a repeat in VASP isn't wholly independent. "}, "run_times": ["melt and quench of 2 cells with the learned potential PET-MAD, 64 runs (173 atoms): 3,286 to 8,444 s each on 4 vCPUs (AMD EPYC, Intel Xeon).", "r²SCAN relaxation in our DFT code, 126 runs (173 atoms): 131 to 970 s each on 16 vCPUs (AMD EPYC, Intel Xeon).", "HSE06 single point in our DFT code, 4 runs (173 atoms): 811 to 1,374 s each on 16 vCPUs (AMD EPYC, Intel Xeon)."]}